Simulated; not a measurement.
{"formula": "Sr3Ni7N4", "space_group": "Immm", "property": "Bader charges", "method": {"name": "r²SCAN, with Bader's analysis of the density", "program": "our DFT code", "known_error": "In our tests on over 100 crystals, our DFT code's and VASP's mean charges of an element differed by 0.01 e in the median, and by about 0.3 e at most, in perchlorates, where our DFT code's match a calculation with all the electrons."}, "notes": ["Sites are numbered by element in the order of the structure's list, and are given only where an element's atoms differ by 0.05 e or more.", "A Bader charge is not an oxidation state: in a salt it's usually smaller, and in an alloy it also counts how the atoms share the space.", "Our own script averages the atoms' charges, and gives any maximum of the density on a bond between two like atoms of a non-metal or metalloid to those atoms.", "Electrons between the atoms, as in an electride, count as an atom's unless the density has a maximum there.", "The remaining notes are on the crystal's structure and ground state.", "r²SCAN can give a metal moments that are too large, or that the real one lacks, and can choose the wrong order."], "caution": "The crystal's structure or ground state is in some doubt; see the notes after the results.", "structure": {"cell": {"a": 3.773, "b": 7.08, "c": 16.503}, "sites": [["Sr", "2a", 0, 0, 0], ["Sr", "4i", 0, 0, 0.2253], ["Ni", "2c", 0.5, 0.5, 0], ["Ni", "4j", 0.5, 0, 0.3937], ["Ni", "8l", 0, 0.2543, 0.3837], ["N", "4i", 0, 0, 0.3873], ["N", "4j", 0.5, 0, 0.1173]], "relaxed_in": "r²SCAN", "starting_structure": "a calculated one, made by putting other elements into a structure from the Materials Project or the Crystallography Open Database and relaxing it with the learned potential PET-OMat"}, "values": {"mean_charges_e": {"Sr": 1.42, "Ni": 0.2, "N": -1.42}, "charges_of_unlike_sites_e": {"Sr1": 1.49, "Sr2": 1.39, "Ni1": 0.3, "Ni2": 0.23, "Ni3": 0.17, "N1": -1.38, "N2": -1.46}, "mean_basin_volumes_Å3": {"Sr": 18.8, "Ni": 16.8, "N": 11.6}}, "ground_state": {"method": "r²SCAN", "program": "our DFT code", "energy_above_hull_meV_per_atom": 34, "magnetic_order": "antiferromagnetic"}, "notes_on_the_results": {"notes": ["The remaining notes are on the crystal's structure and ground state.", "In its magnetic order, a distortion shifts atoms by up to 0.04 Å, which is averaged out in the structure that is given.", "Without a U, r²SCAN may turn an insulating nitride with moments into a metal: in our tests HSE06 opened a gap of over 0.3 eV in 12 of 40 such metals."]}, "run_times": {"this_property": ["Our DFT code, r²SCAN single point with Bader charges (28 atoms, 240 k-points, spin-polarised): 2.4 min on 16 vCPUs (AMD EPYC)."]}}